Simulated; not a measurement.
{"formula": "CaMg5Rh2", "space_group": "Immm", "property": "plasma frequency and Fermi velocity", "method": {"name": "r²SCAN", "program": "The DFT code and BoltzTraP2 26.3.1", "known_error": "In our tests on 28 metals, its plasma frequencies missed the measured ones by 13% in the median and were mostly too high, most of all in the magnets Fe and FeSn, at 1.7 and 2.6 times the measured."}, "notes": ["BoltzTraP2 interpolated the bands from 1362 irreducible k-points. The sums over the Fermi surface are at 300 K, without spin–orbit coupling. The plasma frequency is Drude's, unscreened. All electrons are taken to have one mean free path λ, which isn't calculated. Correlations that make electrons heavier are left out."], "values": {"plasma_frequency_eV": 4.37, "rms_fermi_velocity_1e5_m_per_s": 6.14, "resistivity_times_mean_free_path_1e-16_ohm_m2": 17.3, "lowest_plasma_frequency_eV": 4.02, "highest_plasma_frequency_eV": 4.61, "resistivity_times_mean_free_path_along_best_axis_1e-16_ohm_m2": 15.7, "resistivity_times_mean_free_path_along_worst_axis_1e-16_ohm_m2": 20.4}, "structure": {"cell": {"a": 4.264, "b": 8.088, "c": 9.841}, "sites": [["Ca", "2a", 0, 0, 0], ["Mg", "2d", 0.5, 0, 0.5], ["Mg", "8l", 0, 0.1808, 0.3294], ["Rh", "4j", 0.5, 0, 0.2398]], "relaxed_in": "r²SCAN", "starting_structure": "a calculated one from the Alexandria database"}, "ground_state": {"method": "r²SCAN", "program": "dft", "energy_above_hull_meV_per_atom": 58, "magnetic_order": "none"}, "notes_on_the_results": {"notes": ["The plasma frequency is 4.61 eV along c, 4.46 along a and 4.02 along b, with a root mean square of 4.37. On their own k-mesh, these sums have 0.41 states per eV and atom at the Fermi level.", "The resistivity times λ is 15.7 × 10⁻¹⁶ Ω m² along c, 16.5 along a and 20.4 along b, with a harmonic mean of 17.3."]}, "run_times": {"this_property": ["r²SCAN single point with band energies (8 atoms, 288 k-points, bands at 78 k-points): 17 s on 4 vCPUs (AMD EPYC).", "r²SCAN single point with band energies, 6 runs (8 atoms, 288 k-points): from 8 s (bands at 192 k-points) to 21 s (bands at 1,362 k-points) on 16 vCPUs (AMD EPYC), summing to 79 s.", "BoltzTraP2, band interpolation and Boltzmann transport, 4 runs (8 atoms, 5 bands): from 13 s (78 irreducible k-points) to 26 s (1,362 irreducible k-points) on 4 vCPUs (Intel Xeon), summing to 74 s.", "Together these used 27 vCPU-minutes."]}}